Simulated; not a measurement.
{"material": "amorphous In₄₁Sn₃₆Al₂₃ oxide", "nominal_atomic_percent": {"Al": 8.58, "In": 15.3, "O": 62.69, "Sn": 13.43}, "how_its_cells_were_made": "The learned potential PET-MAD-S 1.6 cooled 6 melts of about 100 atoms (starting temperature 3600 to 3800 K) at 79 to 84 K/ps, with its pressure corrected to DFT's, to 45% of their starting temperature, and then to 300 K in a few ps. VASP, in r²SCAN+rVV10 without spin, then relaxed each glass's atoms and volume at 0 K. Springs kept the hot anions from pairing. So fast a quench leaves more disorder than a real glass has, and the composition may really crystallise or unmix.", "cell": "Number 6 of 6. One cell's values scatter about the glass's.", "atoms_in_the_cell": {"Al": 9, "In": 15, "O": 62, "Sn": 13}, "structure": {"method": "A learned potential's quench, last relaxed in r²SCAN+rVV10 by our DFT code.", "cubic_cell_side_angstrom": 10.75, "positions_angstrom": {"Al": [[3.75, 9.21, 9.6], [2.25, 5.8, 6.93], [6.48, 1.83, 9.6], [7.75, 7.53, 6.06], [4.11, 4.05, 5.11], [0.87, 2.46, 3.42], [1.56, 2.05, 9.16], [7.58, 5.3, 8.46], [1.6, 2.88, 6.11]], "In": [[2.04, 6.76, 9.9], [8.8, 7.25, 0.13], [2.26, 8.18, 4.96], [3.22, 8.61, 1.89], [3.83, 0.8, 4.19], [7.66, 9.66, 9.06], [9.92, 10.24, 2.97], [4.33, 3.87, 9.64], [9.26, 1.41, 0.33], [5.69, 6.8, 0.32], [6.02, 0.03, 1.55], [8.31, 2.38, 3.45], [9.47, 2.64, 7.74], [1.96, 10.51, 7.44], [2.3, 4.77, 2.14]], "O": [[0.75, 4.2, 3.66], [0.1, 3.01, 9.35], [2.09, 6.73, 2.72], [8.41, 9.68, 4.38], [9.27, 10.36, 10.1], [0.91, 9.02, 6.49], [5.82, 8.61, 1.81], [1.13, 6.44, 5.62], [3.5, 6.99, 6.42], [0.69, 8.9, 3.66], [2.66, 4.28, 6.07], [7.13, 7.9, 9.96], [1.34, 8.23, 0.76], [5.87, 2.9, 0.1], [7.99, 0.84, 1.99], [3.68, 10.2, 0.37], [3.46, 10.12, 5.79], [4.76, 2.39, 5.3], [0.03, 3.65, 6.35], [2.69, 10.55, 2.76], [8.63, 8.84, 7.1], [0.98, 6.2, 8.14], [7.84, 3.93, 7.37], [3.4, 5.42, 8.48], [4.29, 4.97, 0.84], [1.85, 2.64, 1.98], [3.86, 7.65, 10.72], [9.57, 3.22, 1.27], [2.91, 2.31, 10.24], [10.19, 8.04, 9.36], [2.01, 1.93, 7.48], [7.0, 6.58, 7.34], [9.7, 6.51, 3.62], [6.19, 8.65, 5.86], [9.3, 6.52, 6.29], [4.94, 8.32, 8.41], [1.06, 0.38, 9.25], [6.78, 0.07, 7.42], [0.52, 0.33, 1.06], [5.94, 5.39, 9.26], [1.98, 1.92, 4.7], [7.34, 6.13, 1.39], [3.98, 4.28, 3.39], [8.71, 4.25, 4.44], [6.36, 0.18, 10.23], [4.01, 8.12, 3.78], [5.35, 4.75, 6.18], [2.08, 8.77, 9.09], [7.59, 1.79, 5.42], [3.88, 10.62, 8.42], [10.19, 1.47, 3.62], [9.56, 8.69, 1.57], [5.49, 2.52, 8.28], [7.09, 6.97, 4.37], [8.95, 5.38, 9.54], [10.16, 6.06, 1.1], [5.7, 10.6, 3.7], [1.57, 4.95, 0.11], [6.82, 3.82, 2.92], [4.51, 1.64, 2.09], [9.87, 0.79, 6.96], [8.19, 2.09, 9.38]], "Sn": [[0.38, 9.6, 10.34], [5.94, 8.62, 3.84], [10.4, 5.2, 5.05], [10.52, 7.67, 7.4], [5.02, 6.4, 7.58], [5.19, 3.51, 1.9], [0.24, 7.43, 2.37], [2.63, 1.01, 1.13], [6.31, 2.94, 6.51], [7.93, 5.59, 3.16], [10.36, 4.45, 10.69], [5.04, 9.82, 7.03], [8.37, 10.69, 6.06]]}}, "density": {"method": "The volume that VASP's r²SCAN+rVV10 gave after the learned potential's quench.", "known_error": "It was 4% from the measured density (root mean square) in 45 oxide glasses and dense films.", "g_per_cm3": 6.02}, "thermal_conductivity": {"method": "Calculated by the harmonic theory of Allen and Feldman, in r²SCAN+rVV10 without spin, by our plane-wave PAW DFT code. That relaxed the cell's atoms again at its volume, to 0.003 eV/Å, and found its force constants by perturbation theory, at 500 eV and Γ. They were interpolated to 4×4×4 wavevectors, with the long-ranged forces of the Born charges. A mode's diffusivity sums its couplings to the others by the heat flux, and we gave that sum's delta function a Gaussian's standard deviation of 1.2 meV, which is four spacings of the lower half of the modes. The modes have Bose–Einstein statistics, and the structure is frozen at every temperature. Anharmonicity, the long free paths of sound waves, any electrons' heat and a film's interfaces are left out.", "known_error": "It usually reads low, and it failed its check on films. For about 55 bulk oxide glasses at room temperature, it gave a median 0.8 of the measured value, and 0.65 to 1.1 for eight in ten. About a quarter of those were measured as diffusivities, which we multiplied by our own heat capacities. For 19 oxide and nitride films the median was 0.8 too, but that range was 0.5 to 1.6, and it predicted the changes between one laboratory's films no better than assuming none. In–Zn and In–Ga–Zn oxides read 0.45 to 0.75, and no oxide of Hf or Zr could be checked. Other temperatures are nearly unchecked, and the cold values can be much lower still, as Si₃N₄'s was at 100 K.", "at_300_k_w_per_m_k": 0.769, "along_x_y_and_z_at_300_k_w_per_m_k": [0.73, 0.781, 0.796], "by_temperature_w_per_m_k": {"100 K": 0.412, "150 K": 0.552, "200 K": 0.65, "250 K": 0.719, "300 K": 0.769, "400 K": 0.831, "500 K": 0.865, "600 K": 0.886}}, "dielectric_response": {"method": "Perturbation theory in r²SCAN+rVV10 by our DFT code, on a shifted 2×2×2 mesh, with the ions' part from the harmonic modes at Γ. One soft mode can dominate that part in a cell.", "known_error": "These weren't themselves checked against measurements. In 356 oxide cells both constants were a median 2% above those of a method in VASP, whose static constant erred by about 25% against measured oxides. That one was 1.6 to 1.8 times too high for five of nine films with much La or Zr, and only 0.4 to 0.6 of the four highest measured constants, those of Nb₂O₅, SrTa₂O₆, LaLuO₃ and a bismuth borate.", "electronic_dielectric_constant": 3.95, "static_dielectric_constant": 14.1, "mean_born_charges_e": {"Al": 2.82, "In": 3.34, "O": -2.04, "Sn": 3.91}}, "run_times": ["r²SCAN+rVV10 relaxation, perturbation theory with a field and Allen–Feldman sums in our DFT code (99 atoms): 579 s on 16 vCPUs (AMD EPYC)."]}